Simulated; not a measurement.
{"reaction": "Fe(guan)3 → Fe(guan)2 + guan", "what": "Loss of guan from tris(N,N'-diisopropyl-2-dimethylamidoguanidinato)iron as a radical, in the gas", "ligands": {"guan": "N,N'-diisopropyl-2-dimethylamidoguanidinato"}, "about": "Each species is calculated as one uncharged molecule in vacuum, in its lowest form found, whatever its form in a real solid, liquid or vapour. Molecules are chosen to fill series, and some have never been made.", "series": ["Loss of guan from M(guan)3 as a radical, in the gas", "Loss of X from FeX3 as a radical, in the gas"], "method": {"program": "The DFT code, in Gaussian basis sets, with all electrons and scalar relativity (X2C).", "structures": "Shapes, conformers and spins were searched with the learned potential OrbMol-v2. The lowest few of each spin were then relaxed in PBE0-D3(BJ), which also gave the harmonic vibrations. That used x2c-TZVPPall on C and H, and the energies' basis on other atoms.", "energies": "Single points on those structures, each with a search for lower electronic states, in x2c-TZVPPall (quadruple zeta from K on) with added diffuse functions, and with no counterpoise correction. Open shells are unrestricted, and so is a singlet where that lowers it. Each species has the spin that is lowest in ωB97M-V, which is the main method. ωB97M(2) is a double hybrid. Its second-order term can fail badly for a partly filled d shell, above all in the first row.", "thermal_terms": "An ideal gas at 1 bar, of rigid rotors with PBE0-D3(BJ)'s unscaled harmonic vibrations. The entropy of modes under about 100 cm⁻¹ is damped by Grimme's formula. Only one conformer counts, so entropies and free energies of floppy molecules are rough. All the methods share these terms, and the spin–orbit shift.", "charges_and_bond_orders": "Intrinsic charges and spin populations come from the DFT code's own form of intrinsic atomic orbitals, and bond orders are Wiberg–Mayer indices in similar orbitals.", "spin_orbit_coupling": "Only degenerate radicals' first-order lowering is counted, from their PBE0 orbitals, or for a free atom from the DFT code's built-in PBE atom."}, "check_against_measurements": "This reaction counts as unchecked, as the check had too few cases like it. On 30 measured transition metals' bond enthalpies (nearly all to F, Cl or methyl, and none of them to Zr or Hf), ωB97M-V is off by a mean of 18 kJ/mol (4.8%), and passes the marks that were set beforehand.", "check_of_the_search": "Of 139 random reactions that were searched again, with 2.5 times the effort and other random starts, 0 of 263 species and 2 of 32 saddles came out over 4 kJ/mol lower. The largest fall in a barrier was 41 kJ/mol (13%). The reaction enthalpies moved by a mean of 0.1 kJ/mol (0.04%). That leaves out 1 whose repeat hadn't ended.", "doubts": ["Some of these results are doubtful; see the notes after them."], "products_less_reactants": {"enthalpy_at_298_K_kJ_per_mol": {"ωB97M-V": 170.6, "PBE0-D3(BJ)": 158.9, "r²SCAN-D4": 178.2, "ωB97M(2)": 168.3}, "agreement": "The 4 values agree on its sign. They span 19 kJ/mol, or 11% of ωB97M-V's.", "its_parts_kJ_per_mol": {"ωB97M-V electronic energy": 183.0, "spin–orbit shift": 0.0, "PBE0-D3(BJ) zero-point energy": -13.6, "heating to 298 K": 1.1}, "PBE0-D3(BJ)_entropy_at_298_K_J_per_mol_K": 267, "ωB97M-V_Gibbs_energy_at_1_bar_kJ_per_mol": {"298 K": 91, "500 K": 39, "700 K": -11}, "D3(BJ)_dispersion's_part_of_PBE0's_value_kJ_per_mol": 78.2}, "the_broken_bond_in_PBE0-D3(BJ)": {"ligand": "guan", "binds": "by 2 of its 2 possible donor atoms", "distances_Å": {"Fe–N": [2.121, 2.121]}, "sum_of_those_bonds'_orders": 0.66, "ligand's_intrinsic_charge_e": -0.57, "ligand's_Bader_charge_e": -0.6, "electronic_energy_to_part_the_unrelaxed_fragments_kJ_per_mol": 320, "their_relaxation_afterwards_kJ_per_mol": {"the rest": -94, "the ligand": -54}}, "ceilings_on_the_rate": {"method": "A rough ceiling, as no path was searched: the equilibrium constant, times the rate at which the two products would rejoin if every collision of hard spheres 5 Å across did so, and at most kT/h. A barrier to rejoining, a change of spin or the need to line up makes the real rate lower, perhaps by powers of ten. It's the forward rate alone, in the high-pressure limit, so a small molecule at a reactor's pressure can be far slower, and a surface far faster. The rates aren't checked against measurements, and an error of 10 kJ/mol changes one 8-fold at 300 °C. The methods share their entropies, whose error can be tenfold too, and isn't in the spread.", "200 °C": {"log10_of_the_rate_per_s": {"ωB97M-V": 4.5, "PBE0-D3(BJ)": 5.8, "r²SCAN-D4": 3.7, "ωB97M(2)": 4.7}, "spread_across_methods_in_powers_of_ten": 2.1, "in_ωB97M-V": {"set_by": "the products' parting", "ΔH_kJ_per_mol": 168, "log10_of_the_prefactor_of_exp(−ΔH/RT)_per_s": 23.1}}, "300 °C": {"log10_of_the_rate_per_s": {"ωB97M-V": 7.6, "PBE0-D3(BJ)": 8.7, "r²SCAN-D4": 6.9, "ωB97M(2)": 7.8}, "spread_across_methods_in_powers_of_ten": 1.8, "in_ωB97M-V": {"set_by": "the products' parting", "ΔH_kJ_per_mol": 167, "log10_of_the_prefactor_of_exp(−ΔH/RT)_per_s": 22.8}}, "400 °C": {"log10_of_the_rate_per_s": {"ωB97M-V": 9.8, "PBE0-D3(BJ)": 10.7, "r²SCAN-D4": 9.2, "ωB97M(2)": 10.0}, "spread_across_methods_in_powers_of_ten": 1.5, "in_ωB97M-V": {"set_by": "the products' parting", "ΔH_kJ_per_mol": 166, "log10_of_the_prefactor_of_exp(−ΔH/RT)_per_s": 22.7}}}, "species": [{"species": "Fe(guan)3", "name": "tris(N,N'-diisopropyl-2-dimethylamidoguanidinato)iron", "formula": "C27H60FeN9", "spin": "sextet", "⟨S²⟩_in_ωB97M-V": 8.757, "spins_tried": ["doublet", "quartet", "sextet"], "electronic_energies_of_other_low_spins_over_this_one_kJ_per_mol": {"doublet": {"ωB97M-V": 35.8, "PBE0-D3(BJ)": 68.7, "r²SCAN-D4": 35.2, "ωB97M(2)": -23.7}, "quartet": {"ωB97M-V": 54.2, "PBE0-D3(BJ)": 69.4, "r²SCAN-D4": 56.9, "ωB97M(2)": 32.0}}, "starts_relaxed": {"by the learned potential": 206, "by DFT, until clearly higher": 3}, "in_PBE0-D3(BJ)": {"bonds_to_the_centre": [{"ligand": "guan", "count": 3, "binds": "by 2 of its 2 possible donor atoms", "distances_Å": {"Fe–N": [2.121, 2.121]}, "sum_of_those_bonds'_orders": 0.66, "ligand's_intrinsic_charge_e": -0.57}], "angles_degrees": {"N–Fe–N": [63, 100, 103, 153]}, "centre's_charge_e": {"intrinsic": 1.71, "Bader": 1.79}, "centre's_intrinsic_spin_population": 4.21, "dipole_moment_D": 0.0, "highest_filled_level_eV": -5.26, "orbital_gap_eV": 3.87, "zero_point_energy_kJ_per_mol": 2286.7, "entropy_at_298_K_J_per_mol_K": 1090, "strongest_harmonic_infrared_bands_[cm⁻¹,km/mol]": [[1222, 392], [1536, 322], [1555, 1057], [1572, 854], [2997, 613]], "atoms_Å": "Fe 0.000 0.000 0.000; C 2.694 0.495 -2.547; C 3.142 -0.101 -1.219; C 3.537 -1.557 -1.428; N 2.111 0.022 -0.208; C 2.260 0.756 0.888; N 3.491 1.169 1.371; C 3.726 2.513 1.818; C 4.615 0.280 1.458; N 1.106 1.055 1.471; C 1.010 1.491 2.850; C 0.243 0.488 3.700; C 0.340 2.855 2.951; H 2.507 1.563 -2.458; H 3.460 0.343 -3.312; H 1.771 0.016 -2.869; H 4.028 0.456 -0.897; H 4.334 -1.640 -2.171; H 3.882 -2.025 -0.505; H 2.679 -2.125 -1.789; H 3.985 2.561 2.883; H 4.555 2.956 1.253; H 2.843 3.123 1.649; H 4.979 0.236 2.493; H 4.322 -0.725 1.165; H 5.452 0.599 0.824; H 2.018 1.569 3.272; H -0.746 0.328 3.271; H 0.131 0.859 4.722; H 0.754 -0.472 3.739; H -0.682 2.793 2.573; H 0.296 3.190 3.989; H 0.864 3.614 2.369; C 1.833 -2.591 1.980; C 0.523 -3.045 1.349; C 0.821 -4.031 0.226; N -0.252 -1.920 0.866; C -1.435 -1.592 1.368; N -2.217 -2.459 2.114; C -2.432 -3.824 1.722; C -2.866 -2.052 3.328; N -1.791 -0.346 1.082; C -3.161 0.120 1.166; C -3.284 1.300 2.122; C -3.698 0.522 -0.201; H 1.656 -1.970 2.856; H 2.401 -2.005 1.259; H 2.430 -3.454 2.286; H -0.046 -3.567 2.125; H -0.089 -4.399 -0.249; H 1.424 -3.545 -0.542; H 1.381 -4.890 0.602; H -1.962 -4.017 0.762; H -2.035 -4.538 2.455; H -3.507 -4.019 1.616; H -3.960 -2.111 3.259; H -2.550 -2.698 4.157; H -2.590 -1.032 3.577; H -3.794 -0.693 1.536; H -4.322 1.628 2.202; H -2.692 2.138 1.752; H -2.925 1.056 3.123; H -3.052 1.283 -0.637; H -3.726 -0.327 -0.881; H -4.710 0.924 -0.111; C -1.991 -2.427 -2.034; C -1.044 -1.528 -2.818; C 0.102 -2.365 -3.372; N -0.549 -0.438 -2.002; C -0.825 0.835 -2.256; N -1.274 1.290 -3.485; C -2.363 2.218 -3.606; C -0.681 0.865 -4.721; N -0.625 1.627 -1.210; C -0.471 3.063 -1.328; C -1.516 3.799 -0.499; C 0.919 3.512 -0.898; H -2.309 -3.275 -2.646; H -2.878 -1.885 -1.714; H -1.485 -2.802 -1.145; H -1.611 -1.117 -3.660; H 0.658 -2.819 -2.551; H -0.277 -3.168 -4.009; H 0.801 -1.767 -3.957; H -2.788 2.426 -2.628; H -3.154 1.789 -4.233; H -2.055 3.168 -4.062; H -0.324 1.736 -5.286; H -1.388 0.320 -5.360; H 0.174 0.222 -4.526; H -0.595 3.352 -2.377; H -1.386 3.558 0.557; H -1.412 4.880 -0.614; H -2.532 3.522 -0.781; H 1.111 3.180 0.121; H 0.999 4.601 -0.939; H 1.689 3.090 -1.542"}}, {"species": "Fe(guan)2", "name": "bis(N,N'-diisopropyl-2-dimethylamidoguanidinato)iron", "formula": "C18H40FeN6", "spin": "quintet", "⟨S²⟩_in_ωB97M-V": 6.018, "spins_tried": ["singlet", "triplet", "quintet"], "electronic_energies_of_other_low_spins_over_this_one_kJ_per_mol": {"triplet": {"ωB97M-V": 24.3, "PBE0-D3(BJ)": 39.5, "r²SCAN-D4": 21.7, "ωB97M(2)": -0.6}}, "starts_relaxed": {"by the learned potential": 154, "by DFT, until clearly higher": 6}, "in_PBE0-D3(BJ)": {"bonds_to_the_centre": [{"ligand": "guan", "count": 2, "binds": "by 2 of its 2 possible donor atoms", "distances_Å": {"Fe–N": [2.041, 2.042]}, "sum_of_those_bonds'_orders": 0.68, "ligand's_intrinsic_charge_e": -0.6}], "angles_degrees": {"N–Fe–N": [66, 126, 127, 142, 146]}, "centre's_charge_e": {"intrinsic": 1.21, "Bader": 1.28}, "centre's_intrinsic_spin_population": 3.67, "dipole_moment_D": 0.17, "highest_filled_level_eV": -4.84, "orbital_gap_eV": 4.59, "zero_point_energy_kJ_per_mol": 1520.7, "entropy_at_298_K_J_per_mol_K": 845, "strongest_harmonic_infrared_bands_[cm⁻¹,km/mol]": [[1520, 487], [1529, 506], [1577, 782], [3006, 267], [3117, 242]], "atoms_Å": "Fe 0.000 0.000 0.000; C 0.316 -3.565 -1.656; C -0.753 -2.508 -1.902; C -1.952 -2.735 -0.998; N -0.262 -1.166 -1.655; C 0.846 -0.662 -2.201; N 1.316 -1.011 -3.442; C 2.724 -1.119 -3.712; C 0.433 -1.409 -4.504; N 1.454 0.230 -1.415; C 2.196 1.366 -1.925; C 2.807 2.095 -0.742; C 1.302 2.297 -2.736; H -0.081 -4.569 -1.821; H 1.174 -3.426 -2.317; H 0.672 -3.502 -0.625; H -1.104 -2.618 -2.936; H -2.391 -3.720 -1.167; H -1.648 -2.669 0.051; H -2.714 -1.975 -1.174; H 2.936 -2.093 -4.167; H 3.082 -0.342 -4.399; H 3.282 -1.052 -2.781; H 0.767 -0.949 -5.439; H 0.407 -2.496 -4.654; H -0.575 -1.057 -4.294; H 3.020 1.047 -2.574; H 3.386 2.961 -1.069; H 2.019 2.441 -0.068; H 3.459 1.429 -0.175; H 1.865 3.153 -3.117; H 0.861 1.773 -3.587; H 0.488 2.672 -2.111; C -1.273 3.490 0.941; C -2.157 2.261 0.764; C -2.697 2.183 -0.653; N -1.435 1.033 1.033; C -0.797 0.785 2.179; N -1.201 1.259 3.406; C -2.583 1.502 3.710; C -0.251 1.730 4.378; N 0.284 0.025 2.019; C 0.798 -0.867 3.035; C 2.310 -0.732 3.118; C 0.401 -2.302 2.709; H -0.896 3.564 1.963; H -1.823 4.407 0.714; H -0.413 3.431 0.269; H -3.020 2.370 1.432; H -3.270 3.077 -0.906; H -1.873 2.088 -1.365; H -3.339 1.308 -0.771; H -2.796 1.149 4.724; H -3.214 0.948 3.019; H -2.851 2.566 3.662; H -0.440 2.786 4.607; H 0.757 1.645 3.978; H -0.306 1.168 5.317; H 0.367 -0.624 4.012; H 2.600 0.284 3.390; H 2.732 -1.422 3.852; H 2.753 -0.952 2.144; H 0.805 -2.588 1.734; H -0.685 -2.400 2.664; H 0.782 -3.000 3.458"}}, {"species": "guan", "name": "the neutral radical of the N,N'-diisopropyl-2-dimethylamidoguanidinato ligand", "formula": "C9H20N3", "smiles": "CC(C)[N]C(=NC(C)C)N(C)C", "spin": "doublet", "⟨S²⟩_in_ωB97M-V": 0.786}], "notes_on_the_results": {"doubts": ["The methods disagree on the spin of Fe(guan)3: the doublet is lower in ωB97M(2). Every value is for the sextet."]}, "run_times": ["search over shapes, conformers and spins, with the learned potential OrbMol-v2, 3 runs (32 to 97 atoms): 256 to 11,291 s each on 4 vCPUs (AMD EPYC).", "PBE0-D3(BJ) relaxations and vibrations, in the DFT code (97 atoms): 873 s on one H200.", "single points in four functionals, with PBE0's charges and bond orders, in the DFT code, 3 runs (97 atoms): 151 to 219 s each on one H200.", "PBE0-D3(BJ) relaxations and vibrations, in the DFT code (65 atoms): 8,484 s on 32 vCPUs (AMD EPYC).", "single points in four functionals, with PBE0's charges and bond orders, in the DFT code, 2 runs (65 atoms): 909 to 1,445 s each on 32 vCPUs (AMD EPYC).", "PBE0-D3(BJ) relaxations and vibrations, in the DFT code (32 atoms): 231 s on 16 vCPUs (AMD EPYC).", "single points in four functionals, with PBE0's charges and bond orders, in the DFT code (32 atoms): 90 s on 16 vCPUs (AMD EPYC).", "PBE0-D3(BJ) single points of the two unrelaxed fragments, in the DFT code (65 atoms): 69 s on 32 vCPUs (AMD EPYC)."]}